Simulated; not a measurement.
{"formula": "Cs2CdGe3Se8", "space_group": "P2_12_12_1", "property": "the band gap in the modified Becke–Johnson potential, a semilocal stand-in for a hybrid", "method": {"name": "the mBJ potential, starting from the crystal as relaxed in r²SCAN+rVV10", "program": "VASP 6.6.1", "run_in": "mBJ", "in_general": "Tran and Blaha's potential (2009) is made for gaps. It is self-consistent on the ground state's structure and magnetic order, without spin–orbit coupling. In our tests against measured gaps, it erred by 0.2 eV without bias for 29 common s–p semiconductors, where r²SCAN was 0.55 too low. mBJ averaged 0.7 too low for wide-gap insulators, 0.4 for empty d shells and 1.3 for copper(I). Open d shells can be far off. VASP gives the potential and its levels, and our own scripts find the band edges.", "caveats": ["The authors of mBJ fitted its two parameters to the measured band gaps of 23 solids, and this crystal may have been among them."]}, "values": {"band_gap_in_mBJ_in_eV": 2.28, "excess_of_the_least_direct_gap_over_the_band_gap_in_mBJ_in_eV": 0}, "structure": {"cell": {"a": 7.716, "b": 12.597, "c": 17.847}, "sites": [["Cs", "4a", 0.2307, 0.1874, 0.3472], ["Cs", "4a", 0.2446, 0.1187, 0.9492], ["Cd", "4a", 0.0176, 0.0014, 0.6534], ["Ge", "4a", 0.0178, 0.5272, 0.3452], ["Ge", "4a", 0.2368, 0.5532, 0.675], ["Ge", "4a", 0.2412, 0.5633, 0.0167], ["Se", "4a", 0.0049, 0.9121, 0.2635], ["Se", "4a", 0.0005, 0.401, 0.4477], ["Se", "4a", 0.0065, 0.1279, 0.7717], ["Se", "4a", 0.0138, 0.1275, 0.5341], ["Se", "4a", 0.2177, 0.3687, 0.6408], ["Se", "4a", 0.2246, 0.1361, 0.1509], ["Se", "4a", 0.2317, 0.3785, 0.0496], ["Se", "4a", 0.2409, 0.365, 0.8414]], "relaxed_in": "r²SCAN+rVV10", "starting_structure": "a measured one from the Crystallography Open Database"}, "notes_on_the_results": {"notes": ["Band gap in mBJ, by VASP, on the structure that r²SCAN+rVV10 gave: 2.28 eV, direct, at a point near k = (0, 0.33, 0). Here k is in the reciprocal axes of the conventional cell.", "The potential's strength c, which follows from the cell's mean of |∇ρ|/ρ, is 1.27. Becke and Johnson's own potential has c = 1.", "Band gap in r²SCAN+rVV10 itself, by our DFT code in the ground state: 1.83 eV, indirect, from a point near k = (0, 0.31, 0) to Γ."]}, "run_times": {"this_calculation": ["VASP, mBJ ground state and band-edge search (56 atoms, 8 k-points): 1.9 h on 60 vCPUs (Intel Xeon)."]}}